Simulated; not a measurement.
{"material": "amorphous Al₀.₆B₀.₄O₀.₃₃N₀.₇₈ on Si", "family": "amorphous insulators on silicon, germanium and other cubic channels", "design": {"channel": "Si", "host": "Al", "guest": "B", "share": 0.4, "nitrogen": 0.7}, "what": "one cell of amorphous Al₀.₆B₀.₄O₀.₃₃N₀.₇₈", "formula": "Al39B26N51O21", "method": "Quenched from the melt with the learned potential PET-MAD, which also gave the vibrations, and relaxed with its cell in r²SCAN (our DFT code). The gap with vibrations is from one snapshot, so its difference from the gap at rest is noisy. A gap is at Γ. It passes over one filled level for every 20 anions, and up to as many empty ones that are spread over fewer than ten atoms. The optical permittivity is from r²SCAN in VASP.", "check_against_measurements": {"summary": "This method failed its check, against internal photoemission from one group on 12 channels and photoemission from seven groups on silicon. Between channels, a change in the insulator's conduction edge over the channel's valence edge was 0.68 eV off (root mean square), where 0.5 was allowed and predicting no change gives 0.70. A change of insulator was 0.69 eV off for electrons, against 0.64, and 0.87 for holes, against 0.92. Without silica, both were about twice as far off as predicting no change. Against internal photoemission, the conduction edges of insulators other than silica lay 0.5 eV too low on silicon, on average, and 0.5 eV too high on germanium. Barriers for holes were 0.7 eV too high on average, and Al₂O₃'s and HfO₂'s on silicon 0.9 to 2.3 eV too high. Nine of the alloy channels weren't compared, SiGe among them. The channel's gap, which the barrier for electrons subtracts, is unchecked, as are the density, the permittivity and the bonds.", "properties": {}}, "caveats": ["By our own rule, a cell is partly crystallised if its cations' strongest Bragg peak is over half a perfect crystal's. Glassy ones have 0.15 to 0.4 of it, and some lie between.", "The hybrid's gaps of these glasses can miss those of real films by about 2 eV either way. Silica's is 9.9 eV against a measured 8.9 (Afanas'ev and Stesmans, 2000)."], "quench_ps": 13.8, "partly_crystallised": false, "density_g_cm3": 2.403, "optical_permittivity_zz": 3.369, "gap_ev": {"r2scan": 3.24, "hse06": 4.082, "dielectric_dependent_pbe0": 5.203, "dielectric_dependent_pbe0_with_vibrations": 4.887}, "cations": {"Al": {"anions_around": 4.077, "median_bond_angstrom": 1.859}, "B": {"anions_around": 2.846, "median_bond_angstrom": 1.439}}, "largest_force_left_ev_angstrom": 0.053, "structure_from_learned_potential": {"lattice_angstrom": [[11.861, 0.0, 0.0], [0.0, 11.861, 0.0], [0.0, 0.0, 11.861]], "sites_fractional": [["N", 0.9023, 0.466, 0.5872], ["Al", 0.2879, 0.6178, 0.9727], ["O", 0.4279, 0.9841, 0.6373], ["N", 0.9157, 0.0463, 0.1558], ["Al", 0.2532, 0.8594, 0.8884], ["N", 0.312, 0.132, 0.0779], ["Al", 0.8463, 0.0868, 0.0187], ["Al", 0.5947, 0.8252, 0.2242], ["B", 0.9588, 0.7436, 0.1617], ["O", 0.7761, 0.9687, 0.9529], ["B", 0.9193, 0.1423, 0.2337], ["N", 0.205, 0.9403, 0.6265], ["N", 0.3539, 0.7456, 0.4979], ["N", 0.1181, 0.9061, 0.826], ["B", 0.4132, 0.4228, 0.4818], ["N", 0.6693, 0.0159, 0.4266], ["Al", 0.3699, 0.8482, 0.3807], ["B", 0.9155, 0.0394, 0.6463], ["B", 0.0809, 0.2959, 0.5645], ["N", 0.0236, 0.9837, 0.6458], ["Al", 0.0014, 0.5882, 0.5813], ["N", 0.7025, 0.7222, 0.2836], ["Al", 0.301, 0.0664, 0.579], ["O", 0.6697, 0.4403, 0.6362], ["B", 0.1423, 0.2329, 0.7287], ["N", 0.0238, 0.3834, 0.937], ["B", 0.685, 0.7118, 0.4034], ["N", 0.146, 0.4882, 0.794], ["Al", 0.9777, 0.1051, 0.4469], ["N", 0.2466, 0.7099, 0.8518], ["N", 0.9135, 0.1909, 0.9298], ["N", 0.2742, 0.1377, 0.2901], ["Al", 0.6414, 0.3164, 0.5589], ["B", 0.2469, 0.109, 0.1795], ["N", 0.419, 0.6154, 0.2952], ["Al", 0.6333, 0.9346, 0.9075], ["B", 0.9704, 0.4099, 0.0441], ["Al", 0.875, 0.7316, 0.3656], ["Al", 0.0274, 0.5648, 0.3218], ["O", 0.2505, 0.4302, 0.1784], ["Al", 0.7464, 0.464, 0.9737], ["B", 0.4121, 0.6684, 0.1926], ["N", 0.4901, 0.3513, 0.5508], ["Al", 0.5235, 0.5068, 0.6431], ["Al", 0.8181, 0.826, 0.9629], ["Al", 0.8974, 0.3625, 0.4713], ["N", 0.3056, 0.6839, 0.1241], ["O", 0.7986, 0.7082, 0.7129], ["O", 0.9665, 0.4147, 0.3352], ["N", 0.6604, 0.7758, 0.9184], ["N", 0.0973, 0.0113, 0.4416], ["Al", 0.302, 0.5051, 0.2915], ["O", 0.2282, 0.1546, 0.721], ["O", 0.5997, 0.6411, 0.6993], ["N", 0.3235, 0.8724, 0.0273], ["Al", 0.1907, 0.734, 0.2302], ["N", 0.4771, 0.4554, 0.783], ["Al", 0.2581, 0.6085, 0.4979], ["B", 0.425, 0.2531, 0.5931], ["Al", 0.572, 0.672, 0.0176], ["Al", 0.725, 0.1578, 0.7587], ["Al", 0.5167, 0.3115, 0.8135], ["N", 0.0078, 0.2512, 0.495], ["Al", 0.3273, 0.2434, 0.3804], ["O", 0.9686, 0.2466, 0.2071], ["O", 0.6994, 0.1304, 0.0667], ["O", 0.256, 0.8571, 0.2898], ["N", 0.8717, 0.1022, 0.7394], ["B", 0.3703, 0.7847, 0.086], ["O", 0.8779, 0.1311, 0.34], ["B", 0.1642, 0.4508, 0.1082], ["N", 0.1483, 0.3329, 0.6479], ["Al", 0.696, 0.6961, 0.5933], ["B", 0.0131, 0.8836, 0.8835], ["N", 0.0521, 0.2151, 0.8032], ["N", 0.6751, 0.9476, 0.1754], ["N", 0.6148, 0.6445, 0.4724], ["B", 0.6371, 0.0295, 0.1004], ["N", 0.5123, 0.883, 0.3437], ["Al", 0.3382, 0.8681, 0.5882], ["O", 0.343, 0.0079, 0.8636], ["B", 0.1547, 0.4554, 0.6815], ["N", 0.7693, 0.7749, 0.4818], ["N", 0.3514, 0.1944, 0.521], ["N", 0.4283, 0.2362, 0.9269], ["O", 0.8572, 0.4121, 0.0525], ["N", 0.0451, 0.4253, 0.1432], ["N", 0.6569, 0.172, 0.6144], ["O", 0.9986, 0.9452, 0.9808], ["N", 0.9249, 0.6457, 0.2328], ["Al", 0.0482, 0.9496, 0.1189], ["N", 0.4495, 0.5963, 0.9527], ["B", 0.9936, 0.3567, 0.2332], ["N", 0.4493, 0.2112, 0.7082], ["Al", 0.7971, 0.9252, 0.4529], ["Al", 0.7444, 0.1356, 0.4916], ["B", 0.1039, 0.9726, 0.5533], ["N", 0.6153, 0.0502, 0.8073], ["N", 0.6616, 0.275, 0.8619], ["N", 0.8548, 0.7902, 0.1077], ["Al", 0.3914, 0.0034, 0.0077], ["N", 0.3517, 0.3916, 0.3842], ["N", 0.064, 0.7998, 0.1673], ["O", 0.7623, 0.2912, 0.4656], ["O", 0.1605, 0.0277, 0.1769], ["N", 0.186, 0.4993, 0.9981], ["B", 0.1154, 0.9431, 0.7166], ["Al", 0.2124, 0.0004, 0.3398], ["N", 0.1818, 0.6045, 0.3389], ["Al", 0.8236, 0.9206, 0.1991], ["O", 0.8798, 0.8823, 0.3335], ["Al", 0.7993, 0.4763, 0.6957], ["N", 0.8628, 0.0418, 0.5353], ["Al", 0.1459, 0.6417, 0.7569], ["Al", 0.6936, 0.6651, 0.8147], ["Al", 0.6012, 0.1522, 0.9434], ["N", 0.5436, 0.0174, 0.0198], ["N", 0.0057, 0.6851, 0.6998], ["N", 0.1575, 0.5512, 0.6003], ["B", 0.9166, 0.7376, 0.7532], ["Al", 0.3491, 0.1447, 0.8081], ["B", 0.1226, 0.4538, 0.9066], ["N", 0.4038, 0.5337, 0.5322], ["Al", 0.4688, 0.6403, 0.4397], ["N", 0.9221, 0.8089, 0.8504], ["B", 0.5835, 0.9582, 0.3868], ["B", 0.4631, 0.5262, 0.8678], ["B", 0.9998, 0.2734, 0.8994], ["N", 0.6903, 0.5794, 0.0568], ["Al", 0.539, 0.0822, 0.6765], ["B", 0.3665, 0.205, 0.0153], ["O", 0.322, 0.9701, 0.4554], ["B", 0.9463, 0.1508, 0.8187], ["Al", 0.7781, 0.6539, 0.163], ["O", 0.9701, 0.6399, 0.4432], ["O", 0.7652, 0.5256, 0.8344], ["N", 0.488, 0.7518, 0.1313]]}, "structure_after_r2scan": {"lattice_angstrom": [[11.712, -0.289, -0.294], [-0.289, 11.59, -0.061], [-0.294, -0.061, 12.15]], "sites_fractional": [["N", 0.9023, 0.4685, 0.5925], ["Al", 0.2807, 0.6196, 0.9752], ["O", 0.4712, 0.9639, 0.6536], ["N", 0.9304, 0.0423, 0.1458], ["Al", 0.2555, 0.8685, 0.891], ["N", 0.3127, 0.138, 0.0768], ["Al", 0.8582, 0.0854, 0.0133], ["Al", 0.5987, 0.8274, 0.2267], ["B", 0.9562, 0.7387, 0.1645], ["O", 0.783, 0.9607, 0.9585], ["B", 0.9325, 0.1382, 0.2245], ["N", 0.213, 0.9193, 0.624], ["N", 0.3666, 0.7464, 0.5026], ["N", 0.1173, 0.9059, 0.8177], ["B", 0.418, 0.4188, 0.4803], ["N", 0.6753, 0.0261, 0.4302], ["Al", 0.3763, 0.8458, 0.3875], ["B", 0.9304, 0.0094, 0.6321], ["B", 0.0941, 0.3081, 0.5633], ["N", 0.0233, 0.9352, 0.624], ["Al", 0.0039, 0.5936, 0.5816], ["N", 0.7053, 0.7221, 0.2862], ["Al", 0.2606, 0.0695, 0.5559], ["O", 0.6731, 0.4564, 0.6419], ["B", 0.138, 0.2331, 0.7252], ["N", 0.0017, 0.3866, 0.9272], ["B", 0.6864, 0.7099, 0.4026], ["N", 0.137, 0.4914, 0.7975], ["Al", 0.9933, 0.1129, 0.4449], ["N", 0.2474, 0.7162, 0.8598], ["N", 0.8875, 0.1833, 0.8923], ["N", 0.3072, 0.1272, 0.2881], ["Al", 0.6506, 0.3219, 0.5753], ["B", 0.2623, 0.1073, 0.1804], ["N", 0.4168, 0.6209, 0.2947], ["Al", 0.6343, 0.9381, 0.9158], ["B", 0.9476, 0.4089, 0.0328], ["Al", 0.8729, 0.7328, 0.3645], ["Al", 0.024, 0.5675, 0.3276], ["O", 0.2317, 0.4323, 0.1805], ["Al", 0.7085, 0.4466, 0.9724], ["B", 0.4108, 0.6703, 0.1922], ["N", 0.495, 0.3478, 0.5555], ["Al", 0.5204, 0.5078, 0.6437], ["Al", 0.8169, 0.8146, 0.9623], ["Al", 0.8975, 0.3675, 0.4746], ["N", 0.3014, 0.6875, 0.1256], ["O", 0.7983, 0.683, 0.7092], ["O", 0.9601, 0.4154, 0.3274], ["N", 0.6536, 0.7734, 0.9156], ["N", 0.1235, 0.0263, 0.4553], ["Al", 0.2978, 0.5021, 0.2935], ["O", 0.2049, 0.1408, 0.7008], ["O", 0.5891, 0.6553, 0.6886], ["N", 0.3261, 0.8824, 0.0333], ["Al", 0.192, 0.7285, 0.2311], ["N", 0.4608, 0.4659, 0.7753], ["Al", 0.2626, 0.6111, 0.5048], ["B", 0.4242, 0.2505, 0.5999], ["Al", 0.5662, 0.6686, 0.0177], ["Al", 0.7642, 0.1277, 0.7669], ["Al", 0.4811, 0.3225, 0.8348], ["N", 0.0191, 0.2652, 0.4891], ["Al", 0.3468, 0.2372, 0.3832], ["O", 0.9613, 0.2498, 0.1932], ["O", 0.7255, 0.1352, 0.0702], ["O", 0.2578, 0.8546, 0.2976], ["N", 0.895, 0.0525, 0.7339], ["B", 0.3699, 0.7908, 0.0885], ["O", 0.9052, 0.1208, 0.329], ["B", 0.1467, 0.4555, 0.106], ["N", 0.1572, 0.3375, 0.6557], ["Al", 0.6931, 0.6976, 0.5877], ["B", 0.0157, 0.883, 0.8783], ["N", 0.0505, 0.2165, 0.801], ["N", 0.6829, 0.9527, 0.1783], ["N", 0.6194, 0.6337, 0.4653], ["B", 0.6504, 0.0372, 0.104], ["N", 0.5164, 0.8829, 0.3409], ["Al", 0.3625, 0.8769, 0.5908], ["O", 0.3436, 0.0102, 0.8649], ["B", 0.1552, 0.4618, 0.6896], ["N", 0.7715, 0.7815, 0.4821], ["N", 0.3429, 0.1956, 0.5258], ["N", 0.347, 0.259, 0.9009], ["O", 0.8347, 0.3988, 0.0389], ["N", 0.0255, 0.4327, 0.1318], ["N", 0.679, 0.1774, 0.6405], ["O", 0.0133, 0.9474, 0.9746], ["N", 0.9201, 0.6445, 0.2382], ["Al", 0.0565, 0.944, 0.1132], ["N", 0.4365, 0.5928, 0.9531], ["B", 0.9811, 0.3636, 0.2226], ["N", 0.4473, 0.2088, 0.715], ["Al", 0.8029, 0.9322, 0.4415], ["Al", 0.75, 0.1382, 0.5142], ["B", 0.1115, 0.9478, 0.5476], ["N", 0.6356, 0.0678, 0.8283], ["N", 0.6109, 0.3188, 0.9238], ["N", 0.8521, 0.7844, 0.1074], ["Al", 0.3966, 0.0184, 0.01], ["N", 0.3633, 0.3884, 0.3772], ["N", 0.0658, 0.7945, 0.1656], ["O", 0.7611, 0.2894, 0.474], ["O", 0.1663, 0.0286, 0.1841], ["N", 0.1727, 0.5019, 0.9994], ["B", 0.1175, 0.9137, 0.7051], ["Al", 0.2245, 0.9989, 0.3374], ["N", 0.182, 0.602, 0.3449], ["Al", 0.8324, 0.919, 0.1946], ["O", 0.8869, 0.8856, 0.3314], ["Al", 0.807, 0.5065, 0.7022], ["N", 0.8786, 0.0482, 0.5294], ["Al", 0.1476, 0.6474, 0.761], ["Al", 0.6802, 0.6616, 0.811], ["Al", 0.6249, 0.1698, 0.9559], ["N", 0.552, 0.0326, 0.0233], ["N", 0.0067, 0.6867, 0.7023], ["N", 0.162, 0.5601, 0.6094], ["B", 0.9178, 0.7295, 0.7561], ["Al", 0.3285, 0.1409, 0.7949], ["B", 0.1075, 0.4577, 0.906], ["N", 0.4029, 0.5297, 0.53], ["Al", 0.4699, 0.6381, 0.4386], ["N", 0.9191, 0.8009, 0.8521], ["B", 0.5868, 0.9639, 0.3884], ["B", 0.4453, 0.5338, 0.8609], ["B", 0.9798, 0.2786, 0.8777], ["N", 0.6772, 0.5727, 0.061], ["Al", 0.549, 0.0898, 0.699], ["B", 0.3237, 0.2164, 0.9985], ["O", 0.3366, 0.9705, 0.4639], ["B", 0.9574, 0.1287, 0.806], ["Al", 0.7698, 0.6468, 0.1654], ["O", 0.9716, 0.6452, 0.4454], ["O", 0.7503, 0.5271, 0.8409], ["N", 0.4896, 0.7533, 0.1296]]}, "run_times": ["r²SCAN and HSE06 on the channel's crystal in our DFT code (8 atoms): 26 s on 16 vCPUs (Intel Xeon).", "melt, quench and vibrations of the glass with PET-MAD, 6 runs (137 atoms): 3,500 to 3,659 s each on 4 vCPUs (AMD EPYC).", "r²SCAN relaxation of the glass in our DFT code, 6 runs (137 atoms): 143 to 413 s each on 16 vCPUs (AMD EPYC, Intel Xeon).", "levels of the glass in our DFT code, once with HSE06 and twice with dielectric-dependent PBE0, 6 runs (137 atoms): 150 to 351 s each on 16 vCPUs (AMD EPYC, Intel Xeon).", "melt and quench of the insulator on the channel with PET-MAD, 10 runs (258 atoms): 602 to 1,133 s each on 16 vCPUs (AMD EPYC, Intel Xeon).", "r²SCAN relaxation of the stack in our DFT code, 10 runs (258 atoms): 82 to 277 s each on 16 vCPUs (AMD EPYC, Intel Xeon)."]}